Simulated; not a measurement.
{"material": "amorphous Al₀.₆Nb₀.₄O₁.₉ on 4H-SiC", "family": "amorphous insulators on GaN and silicon carbide", "design": {"channel": "4H-SiC", "host": "Al", "guest": "Nb", "share": 0.4, "nitrogen": 0}, "what": "one periodic stack of amorphous Al₀.₆Nb₀.₄O₁.₉ and 4H-SiC(0001), with two interfaces", "formula": "Al22Nb14C120H24O80Si120", "method": "Quenched from the melt with the learned potential PET-MAD, and partly relaxed in r²SCAN with the channel's inner planes held. The barriers use this stack's line-up, HSE06 edges for the channel, and dielectric-dependent PBE0 edges for the vibrating glass. The channel is two mirrored halves, whose backs are capped with hydrogen and face each other across a gap.", "check_against_measurements": {"summary": "Barriers for holes were compared with 18 photoemission values from three groups, mostly of simple oxides on GaN. A change of insulator within one group's values was 0.63 eV off, against 1.03 eV for predicting no change, but among the metal oxides alone it was hardly better than predicting no change. Barriers for electrons failed the same check (1.6 eV off, no better than no change), and oxynitrides, the interface's own dipole and the other properties are unchecked.", "properties": {"barrier for holes": {"bar": "missed, with an error in a change of 0.63 eV, where 0.5 was allowed and predicting no change gives 1.03", "least_change_taken_as_resolved": "0.65 eV"}}, "failed": {"barrier for electrons": "an error in a change of 1.63 eV, against a bar of 0.50 and 1.60 for predicting no change"}}, "known_limit": "Against 12 measured cases on GaN and SiC, ten of this method's conduction edges were within about 0.8 eV, as often high as low. MgO's was about 3 eV too low, and that of an oxide of Al and Ti 1.5 eV too high. So a change in the barrier for electrons between insulators was no better than predicting none.", "caveats": ["By our own rule, a cell is partly crystallised if its cations' strongest Bragg peak is over half a perfect crystal's. Glassy ones have 0.15 to 0.4 of it, and some lie between.", "The hybrid's gaps of these glasses can miss those of real films by about 2 eV either way. Silica's is 9.9 eV against a measured 8.9 (Afanas'ev and Stesmans, 2000), and MgO's barriers on GaN are 2.3 eV for holes and 0.1 for electrons, against a measured 1.2 and 2.8 (Supardan and colleagues, 2019)."], "against_photoemission": "This very pair wasn't compared. In the check's Al₂O₃ on 4H-SiC, the insulator's conduction edge over the channel's valence edge is 0.82 eV below one group's measured value, and the barrier for holes is 0.71 eV above one group's measured value. This design may miss by another amount.", "quench_ps": 13.8, "partly_crystallised": false, "strongest_bragg_peak_of_the_cations": 0.233, "barriers_ev": {"electrons": -0.126, "holes": 3.274}, "r2scan_gap_at_one_k_point_ev": 1.484, "largest_force_left_ev_angstrom": 0.093, "structure_from_learned_potential": {"lattice_angstrom": [[9.228, 5.328, 0.0], [-9.228, 5.328, 0.0], [0.0, 0.0, 44.997]], "sites_fractional": [["Si", 0.9992, 0.5005, 0.6089], ["Si", 0.1644, 0.8331, 0.6075], ["Si", 0.0059, 0.0029, 0.6086], ["Si", 0.1633, 0.3363, 0.6092], ["Si", 0.3341, 0.6655, 0.6092], ["Si", 0.3353, 0.1707, 0.6071], ["Si", 0.5006, 0.5005, 0.61], ["Si", 0.6669, 0.8365, 0.6092], ["Si", 0.4923, 0.9919, 0.6099], ["Si", 0.6629, 0.33, 0.61], ["Si", 0.8352, 0.6655, 0.6102], ["Si", 0.8297, 0.1641, 0.6091], ["C", 0.1673, 0.6664, 0.595], ["C", 0.3315, 0.0005, 0.595], ["C", 0.1683, 0.1718, 0.5948], ["C", 0.3325, 0.4993, 0.5957], ["C", 0.4977, 0.831, 0.5945], ["C", 0.501, 0.3353, 0.5942], ["C", 0.6679, 0.6676, 0.5964], ["C", 0.8366, 0.0008, 0.5954], ["C", 0.6613, 0.1614, 0.5963], ["C", 0.8316, 0.4971, 0.5956], ["C", 0.9992, 0.8337, 0.5946], ["C", 0.9971, 0.3334, 0.595], ["Si", 0.1669, 0.6665, 0.553], ["Si", 0.3334, 0.0001, 0.5529], ["Si", 0.1669, 0.168, 0.5529], ["Si", 0.3333, 0.4998, 0.5534], ["Si", 0.4994, 0.8329, 0.553], ["Si", 0.5005, 0.3341, 0.5529], ["Si", 0.6669, 0.6666, 0.5539], ["Si", 0.8339, 0.9999, 0.5533], ["Si", 0.6654, 0.1655, 0.5537], ["Si", 0.8328, 0.4992, 0.5535], ["Si", 0.9993, 0.8332, 0.553], ["Si", 0.9994, 0.3335, 0.5531], ["C", 0.1667, 0.5, 0.5392], ["C", 0.3333, 0.8333, 0.5392], ["C", 0.1667, 1.0, 0.5392], ["C", 0.3333, 0.3333, 0.5392], ["C", 0.5, 0.6667, 0.5392], ["C", 0.5, 0.1667, 0.5392], ["C", 0.6667, 0.5, 0.5392], ["C", 0.8333, 0.8333, 0.5392], ["C", 0.6667, 1.0, 0.5392], ["C", 0.8333, 0.3333, 0.5392], ["C", 0.0, 0.6667, 0.5392], ["C", 0.0, 0.1667, 0.5392], ["Si", 0.1667, 0.5, 0.4971], ["Si", 0.3333, 0.8333, 0.4971], ["Si", 0.1667, 1.0, 0.4971], ["Si", 0.3333, 0.3333, 0.4971], ["Si", 0.5, 0.6667, 0.4971], ["Si", 0.5, 0.1667, 0.4971], ["Si", 0.6667, 0.5, 0.4971], ["Si", 0.8333, 0.8333, 0.4971], ["Si", 0.6667, 1.0, 0.4971], ["Si", 0.8333, 0.3333, 0.4971], ["Si", 0.0, 0.6667, 0.4971], ["Si", 0.0, 0.1667, 0.4971], ["C", 0.1667, 0.6667, 0.4831], ["C", 0.3333, 0.0, 0.4831], ["C", 0.1667, 0.1667, 0.4831], ["C", 0.3333, 0.5, 0.4831], ["C", 0.5, 0.8333, 0.4831], ["C", 0.5, 0.3333, 0.4831], ["C", 0.6667, 0.6667, 0.4831], ["C", 0.8333, 0.0, 0.4831], ["C", 0.6667, 0.1667, 0.4831], ["C", 0.8333, 0.5, 0.4831], ["C", 0.0, 0.8333, 0.4831], ["C", 0.0, 0.3333, 0.4831], ["Si", 0.1667, 0.6667, 0.4411], ["Si", 0.3333, 0.0, 0.4411], ["Si", 0.1667, 0.1667, 0.4411], ["Si", 0.3333, 0.5, 0.4411], ["Si", 0.5, 0.8333, 0.4411], ["Si", 0.5, 0.3333, 0.4411], ["Si", 0.6667, 0.6667, 0.4411], ["Si", 0.8333, 0.0, 0.4411], ["Si", 0.6667, 0.1667, 0.4411], ["Si", 0.8333, 0.5, 0.4411], ["Si", 0.0, 0.8333, 0.4411], ["Si", 0.0, 0.3333, 0.4411], ["C", 1.0, 0.5, 0.4273], ["C", 0.1667, 0.8333, 0.4273], ["C", 0.0, 0.0, 0.4273], ["C", 0.1667, 0.3333, 0.4273], ["C", 0.3333, 0.6667, 0.4273], ["C", 0.3333, 0.1667, 0.4273], ["C", 0.5, 0.5, 0.4273], ["C", 0.6667, 0.8333, 0.4273], ["C", 0.5, 1.0, 0.4273], ["C", 0.6667, 0.3333, 0.4273], ["C", 0.8333, 0.6667, 0.4273], ["C", 0.8333, 0.1667, 0.4273], ["Si", 1.0, 0.5, 0.3852], ["Si", 0.1667, 0.8333, 0.3852], ["Si", 0.0, 0.0, 0.3852], ["Si", 0.1667, 0.3333, 0.3852], ["Si", 0.3333, 0.6667, 0.3852], ["Si", 0.3333, 0.1667, 0.3852], ["Si", 0.5, 0.5, 0.3852], ["Si", 0.6667, 0.8333, 0.3852], ["Si", 0.5, 1.0, 0.3852], ["Si", 0.6667, 0.3333, 0.3852], ["Si", 0.8333, 0.6667, 0.3852], ["Si", 0.8333, 0.1667, 0.3852], ["C", 0.1667, 0.6667, 0.3712], ["C", 0.3333, 0.0, 0.3712], ["C", 0.1667, 0.1667, 0.3712], ["C", 0.3333, 0.5, 0.3712], ["C", 0.5, 0.8333, 0.3712], ["C", 0.5, 0.3333, 0.3712], ["C", 0.6667, 0.6667, 0.3712], ["C", 0.8333, 0.0, 0.3712], ["C", 0.6667, 0.1667, 0.3712], ["C", 0.8333, 0.5, 0.3712], ["C", 0.0, 0.8333, 0.3712], ["C", 0.0, 0.3333, 0.3712], ["H", 0.1667, 0.6667, 0.3474], ["H", 0.3333, 0.0, 0.3474], ["H", 0.1667, 0.1667, 0.3474], ["H", 0.3333, 0.5, 0.3474], ["H", 0.5, 0.8333, 0.3474], ["H", 0.5, 0.3333, 0.3474], ["H", 0.6667, 0.6667, 0.3474], ["H", 0.8333, 0.0, 0.3474], ["H", 0.6667, 0.1667, 0.3474], ["H", 0.8333, 0.5, 0.3474], ["H", 0.0, 0.8333, 0.3474], ["H", 0.0, 0.3333, 0.3474], ["Si", 0.0055, 0.5082, 0.9999], ["Si", 0.1663, 0.8396, 0.002], ["Si", 0.9954, 0.0005, 0.9979], ["Si", 0.1718, 0.3358, 0.9987], ["Si", 0.3366, 0.6738, 0.0015], ["Si", 0.333, 0.1711, 0.9992], ["Si", 0.5032, 0.5056, 0.0006], ["Si", 0.6685, 0.8402, 0.9995], ["Si", 0.4964, 0.0081, 0.9969], ["Si", 0.6694, 0.3394, 0.9997], ["Si", 0.836, 0.6698, 0.0024], ["Si", 0.8379, 0.1731, 0.9979], ["C", 0.1694, 0.6724, 0.0151], ["C", 0.3336, 0.0061, 0.0143], ["C", 0.1648, 0.1667, 0.0132], ["C", 0.3363, 0.5052, 0.0135], ["C", 0.5017, 0.8417, 0.013], ["C", 0.5011, 0.3372, 0.0137], ["C", 0.6681, 0.6715, 0.0145], ["C", 0.8344, 0.0059, 0.0137], ["C", 0.668, 0.171, 0.012], ["C", 0.8365, 0.5023, 0.0145], ["C", 0.9993, 0.8379, 0.0146], ["C", 0.0048, 0.3395, 0.0126], ["Si", 0.167, 0.6673, 0.0564], ["Si", 0.3338, 0.0014, 0.0558], ["Si", 0.1657, 0.166, 0.0553], ["Si", 0.3337, 0.5006, 0.0558], ["Si", 0.5006, 0.8357, 0.0554], ["Si", 0.5, 0.3336, 0.0557], ["Si", 0.6667, 0.6676, 0.0561], ["Si", 0.8338, 0.0014, 0.0554], ["Si", 0.6667, 0.1669, 0.0548], ["Si", 0.8339, 0.4998, 0.0562], ["Si", 0.9999, 0.8348, 0.0562], ["Si", 0.0007, 0.3341, 0.0551], ["C", 0.1667, 0.5, 0.0698], ["C", 0.3333, 0.8333, 0.0698], ["C", 0.1667, 1.0, 0.0698], ["C", 0.3333, 0.3333, 0.0698], ["C", 0.5, 0.6667, 0.0698], ["C", 0.5, 0.1667, 0.0698], ["C", 0.6667, 0.5, 0.0698], ["C", 0.8333, 0.8333, 0.0698], ["C", 0.6667, 1.0, 0.0698], ["C", 0.8333, 0.3333, 0.0698], ["C", 0.0, 0.6667, 0.0698], ["C", 0.0, 0.1667, 0.0698], ["Si", 0.1667, 0.5, 0.1119], ["Si", 0.3333, 0.8333, 0.1119], ["Si", 0.1667, 1.0, 0.1119], ["Si", 0.3333, 0.3333, 0.1119], ["Si", 0.5, 0.6667, 0.1119], ["Si", 0.5, 0.1667, 0.1119], ["Si", 0.6667, 0.5, 0.1119], ["Si", 0.8333, 0.8333, 0.1119], ["Si", 0.6667, 1.0, 0.1119], ["Si", 0.8333, 0.3333, 0.1119], ["Si", 0.0, 0.6667, 0.1119], ["Si", 0.0, 0.1667, 0.1119], ["C", 0.1667, 0.6667, 0.1259], ["C", 0.3333, 0.0, 0.1259], ["C", 0.1667, 0.1667, 0.1259], ["C", 0.3333, 0.5, 0.1259], ["C", 0.5, 0.8333, 0.1259], ["C", 0.5, 0.3333, 0.1259], ["C", 0.6667, 0.6667, 0.1259], ["C", 0.8333, 0.0, 0.1259], ["C", 0.6667, 0.1667, 0.1259], ["C", 0.8333, 0.5, 0.1259], ["C", 0.0, 0.8333, 0.1259], ["C", 0.0, 0.3333, 0.1259], ["Si", 0.1667, 0.6667, 0.1679], ["Si", 0.3333, 0.0, 0.1679], ["Si", 0.1667, 0.1667, 0.1679], ["Si", 0.3333, 0.5, 0.1679], ["Si", 0.5, 0.8333, 0.1679], ["Si", 0.5, 0.3333, 0.1679], ["Si", 0.6667, 0.6667, 0.1679], ["Si", 0.8333, 0.0, 0.1679], ["Si", 0.6667, 0.1667, 0.1679], ["Si", 0.8333, 0.5, 0.1679], ["Si", 0.0, 0.8333, 0.1679], ["Si", 0.0, 0.3333, 0.1679], ["C", 1.0, 0.5, 0.1817], ["C", 0.1667, 0.8333, 0.1817], ["C", 0.0, 0.0, 0.1817], ["C", 0.1667, 0.3333, 0.1817], ["C", 0.3333, 0.6667, 0.1817], ["C", 0.3333, 0.1667, 0.1817], ["C", 0.5, 0.5, 0.1817], ["C", 0.6667, 0.8333, 0.1817], ["C", 0.5, 1.0, 0.1817], ["C", 0.6667, 0.3333, 0.1817], ["C", 0.8333, 0.6667, 0.1817], ["C", 0.8333, 0.1667, 0.1817], ["Si", 1.0, 0.5, 0.2238], ["Si", 0.1667, 0.8333, 0.2238], ["Si", 0.0, 0.0, 0.2238], ["Si", 0.1667, 0.3333, 0.2238], ["Si", 0.3333, 0.6667, 0.2238], ["Si", 0.3333, 0.1667, 0.2238], ["Si", 0.5, 0.5, 0.2238], ["Si", 0.6667, 0.8333, 0.2238], ["Si", 0.5, 1.0, 0.2238], ["Si", 0.6667, 0.3333, 0.2238], ["Si", 0.8333, 0.6667, 0.2238], ["Si", 0.8333, 0.1667, 0.2238], ["C", 0.1667, 0.6667, 0.2378], ["C", 0.3333, 0.0, 0.2378], ["C", 0.1667, 0.1667, 0.2378], ["C", 0.3333, 0.5, 0.2378], ["C", 0.5, 0.8333, 0.2378], ["C", 0.5, 0.3333, 0.2378], ["C", 0.6667, 0.6667, 0.2378], ["C", 0.8333, 0.0, 0.2378], ["C", 0.6667, 0.1667, 0.2378], ["C", 0.8333, 0.5, 0.2378], ["C", 0.0, 0.8333, 0.2378], ["C", 0.0, 0.3333, 0.2378], ["H", 0.1667, 0.6667, 0.2616], ["H", 0.3333, 0.0, 0.2616], ["H", 0.1667, 0.1667, 0.2616], ["H", 0.3333, 0.5, 0.2616], ["H", 0.5, 0.8333, 0.2616], ["H", 0.5, 0.3333, 0.2616], ["H", 0.6667, 0.6667, 0.2616], ["H", 0.8333, 0.0, 0.2616], ["H", 0.6667, 0.1667, 0.2616], ["H", 0.8333, 0.5, 0.2616], ["H", 0.0, 0.8333, 0.2616], ["H", 0.0, 0.3333, 0.2616], ["O", 0.1024, 0.3953, 0.7539], ["O", 0.6962, 0.0694, 0.8638], ["O", 0.148, 0.9101, 0.7502], ["Nb", 0.4971, 0.8576, 0.7832], ["Al", 0.3715, 0.0633, 0.9358], ["Nb", 0.1889, 0.6956, 0.9428], ["O", 0.9589, 0.7153, 0.7013], ["O", 0.762, 0.5694, 0.7447], ["Al", 0.5079, 0.8053, 0.6671], ["O", 0.0167, 0.5173, 0.646], ["O", 0.7525, 0.7222, 0.92], ["O", 0.4725, 0.1145, 0.8515], ["Al", 0.2819, 0.7015, 0.7192], ["Al", 0.6895, 0.6806, 0.7631], ["O", 0.5901, 0.6, 0.8604], ["O", 0.3292, 0.6815, 0.9643], ["O", 0.5776, 0.4137, 0.7001], ["Nb", 0.0628, 0.5083, 0.7776], ["O", 0.2827, 0.0879, 0.8064], ["O", 0.3342, 0.1761, 0.9626], ["O", 0.8292, 0.0213, 0.911], ["O", 0.2805, 0.8781, 0.9162], ["O", 0.4962, 0.4865, 0.6462], ["O", 0.6723, 0.8405, 0.9638], ["Al", 0.7747, 0.201, 0.7637], ["O", 0.1645, 0.6821, 0.6863], ["O", 0.8111, 0.2773, 0.9035], ["Al", 0.3509, 0.1398, 0.8789], ["Al", 0.8746, 0.9783, 0.7699], ["Al", 0.0057, 0.6715, 0.6652], ["O", 0.6411, 0.3226, 0.6457], ["O", 0.0459, 0.0252, 0.6445], ["O", 0.0177, 0.1265, 0.6937], ["O", 0.6217, 0.0549, 0.7775], ["O", 0.1939, 0.3341, 0.9635], ["O", 0.8504, 0.1829, 0.9622], ["Al", 0.816, 0.8939, 0.9392], ["Nb", 0.4595, 0.5234, 0.7052], ["Al", 0.3029, 0.8818, 0.6718], ["O", 0.3587, 0.8867, 0.8014], ["O", 0.7509, 0.8873, 0.8335], ["O", 0.9755, 0.9848, 0.9618], ["Nb", 0.1795, 0.1813, 0.8255], ["O", 0.5661, 0.7029, 0.6913], ["Al", 0.8983, 0.2044, 0.9252], ["O", 0.3571, 0.4246, 0.9095], ["O", 0.8457, 0.6304, 0.8421], ["O", 0.8709, 0.3503, 0.7889], ["O", 0.8335, 0.6584, 0.9659], ["O", 0.08, 0.2799, 0.9124], ["O", 0.4707, 0.7169, 0.8181], ["O", 0.2448, 0.9962, 0.6906], ["O", 0.395, 0.7491, 0.7515], ["Nb", 0.6114, 0.3598, 0.7409], ["O", 0.2888, 0.5439, 0.7034], ["O", 0.2482, 0.3343, 0.8042], ["O", 0.1738, 0.5632, 0.8105], ["Al", 0.1839, 0.8235, 0.8822], ["O", 0.2889, 0.5154, 0.8633], ["O", 0.0217, 0.3598, 0.6954], ["O", 0.2766, 0.7876, 0.8539], ["O", 0.8602, 0.665, 0.6455], ["O", 0.1164, 0.6484, 0.7433], ["Nb", 0.843, 0.0088, 0.8652], ["O", 0.3251, 0.3087, 0.6882], ["Al", 0.162, 0.516, 0.6713], ["Nb", 0.8275, 0.6714, 0.8822], ["Nb", 0.6774, 0.5259, 0.9419], ["Al", 0.0431, 0.252, 0.7268], ["O", 0.8318, 0.1649, 0.645], ["O", 0.0133, 0.1585, 0.849], ["O", 0.3441, 0.1824, 0.6441], ["O", 0.3396, 0.2791, 0.8577], ["Nb", 0.184, 0.1184, 0.6767], ["Nb", 0.9723, 0.7194, 0.7409], ["O", 0.2536, 0.1226, 0.9124], ["O", 0.6816, 0.8419, 0.7752], ["O", 0.6561, 0.8518, 0.6443], ["O", 0.1628, 0.1878, 0.7401], ["Al", 0.3287, 0.969, 0.8323], ["O", 0.1437, 0.3429, 0.6465], ["O", 0.206, 0.9763, 0.8608], ["O", 0.7389, 0.3563, 0.8428], ["O", 0.1731, 0.5899, 0.9086], ["O", 0.5031, 0.1706, 0.9046], ["O", 0.4192, 0.1997, 0.7468], ["O", 0.4749, 0.0198, 0.9616], ["O", 0.6953, 0.4784, 0.9017], ["Al", 0.3033, 0.6513, 0.8385], ["O", 0.4187, 0.8489, 0.6962], ["O", 0.6821, 0.6173, 0.8003], ["O", 0.518, 0.5085, 0.9635], ["O", 0.3368, 0.6584, 0.6466], ["O", 0.1581, 0.8263, 0.6442], ["Al", 0.2066, 0.4523, 0.8996], ["O", 0.675, 0.3685, 0.9632], ["Nb", 0.2296, 0.0955, 0.7639], ["Al", 0.6272, 0.7022, 0.8274], ["Al", 0.9756, 0.2278, 0.668], ["O", 0.0262, 0.5373, 0.9634], ["O", 0.6256, 0.3651, 0.7843], ["Al", 0.5041, 0.3405, 0.6631], ["O", 0.0059, 0.702, 0.8947], ["O", 0.8815, 0.1281, 0.7497], ["O", 0.9476, 0.6149, 0.7861], ["O", 0.0364, 0.0523, 0.7918], ["O", 0.4586, 0.9533, 0.6459], ["O", 0.1617, 0.837, 0.9658], ["O", 0.8748, 0.8297, 0.7517], ["Al", 0.4211, 0.4607, 0.8719], ["Al", 0.2384, 0.2569, 0.9333], ["O", 0.5188, 0.5502, 0.7445], ["Nb", 0.6633, 0.2178, 0.8756], ["Nb", 0.7777, 0.4876, 0.8104], ["O", 0.7234, 0.2788, 0.7344], ["O", 0.8993, 0.8721, 0.8761]]}, "structure_after_r2scan": {"lattice_angstrom": [[9.228, 5.328, 0.0], [-9.228, 5.328, 0.0], [0.0, 0.0, 44.997]], "sites_fractional": [["Si", 0.9987, 0.4983, 0.6086], ["Si", 0.1635, 0.8307, 0.6076], ["Si", 0.0055, 0.0006, 0.6085], ["Si", 0.1618, 0.3339, 0.6091], ["Si", 0.3335, 0.6635, 0.6091], ["Si", 0.3343, 0.1681, 0.6078], ["Si", 0.4997, 0.4979, 0.6106], ["Si", 0.6663, 0.8346, 0.6095], ["Si", 0.492, 0.9902, 0.6101], ["Si", 0.6654, 0.3285, 0.6091], ["Si", 0.8348, 0.6637, 0.6102], ["Si", 0.8288, 0.1622, 0.6088], ["C", 0.167, 0.6648, 0.595], ["C", 0.3308, 0.9989, 0.5954], ["C", 0.1683, 0.1702, 0.5951], ["C", 0.3323, 0.4971, 0.5961], ["C", 0.4976, 0.8297, 0.5946], ["C", 0.5006, 0.3333, 0.5948], ["C", 0.6667, 0.6654, 0.5969], ["C", 0.8359, 0.9987, 0.5956], ["C", 0.6609, 0.1593, 0.5959], ["C", 0.8321, 0.4963, 0.5952], ["C", 0.9986, 0.8317, 0.5947], ["C", 0.9964, 0.3315, 0.5948], ["Si", 0.167, 0.6663, 0.553], ["Si", 0.3332, 0.9999, 0.5531], ["Si", 0.1671, 0.1678, 0.553], ["Si", 0.3333, 0.4993, 0.5534], ["Si", 0.4993, 0.8326, 0.5531], ["Si", 0.5002, 0.3337, 0.5531], ["Si", 0.6667, 0.6662, 0.554], ["Si", 0.8339, 0.9994, 0.5534], ["Si", 0.6652, 0.1648, 0.5535], ["Si", 0.833, 0.4991, 0.5533], ["Si", 0.9992, 0.8329, 0.553], ["Si", 0.9992, 0.3331, 0.553], ["C", 0.1667, 0.5, 0.5392], ["C", 0.3333, 0.8333, 0.5392], ["C", 0.1667, 1.0, 0.5392], ["C", 0.3333, 0.3333, 0.5392], ["C", 0.5, 0.6667, 0.5392], ["C", 0.5, 0.1667, 0.5392], ["C", 0.6667, 0.5, 0.5392], ["C", 0.8333, 0.8333, 0.5392], ["C", 0.6667, 1.0, 0.5392], ["C", 0.8333, 0.3333, 0.5392], ["C", 0.0, 0.6667, 0.5392], ["C", 0.0, 0.1667, 0.5392], ["Si", 0.1667, 0.5, 0.4971], ["Si", 0.3333, 0.8333, 0.4971], ["Si", 0.1667, 1.0, 0.4971], ["Si", 0.3333, 0.3333, 0.4971], ["Si", 0.5, 0.6667, 0.4971], ["Si", 0.5, 0.1667, 0.4971], ["Si", 0.6667, 0.5, 0.4971], ["Si", 0.8333, 0.8333, 0.4971], ["Si", 0.6667, 1.0, 0.4971], ["Si", 0.8333, 0.3333, 0.4971], ["Si", 0.0, 0.6667, 0.4971], ["Si", 0.0, 0.1667, 0.4971], ["C", 0.1667, 0.6667, 0.4831], ["C", 0.3333, 0.0, 0.4831], ["C", 0.1667, 0.1667, 0.4831], ["C", 0.3333, 0.5, 0.4831], ["C", 0.5, 0.8333, 0.4831], ["C", 0.5, 0.3333, 0.4831], ["C", 0.6667, 0.6667, 0.4831], ["C", 0.8333, 0.0, 0.4831], ["C", 0.6667, 0.1667, 0.4831], ["C", 0.8333, 0.5, 0.4831], ["C", 0.0, 0.8333, 0.4831], ["C", 0.0, 0.3333, 0.4831], ["Si", 0.1667, 0.6667, 0.4411], ["Si", 0.3333, 0.0, 0.4411], ["Si", 0.1667, 0.1667, 0.4411], ["Si", 0.3333, 0.5, 0.4411], ["Si", 0.5, 0.8333, 0.4411], ["Si", 0.5, 0.3333, 0.4411], ["Si", 0.6667, 0.6667, 0.4411], ["Si", 0.8333, 0.0, 0.4411], ["Si", 0.6667, 0.1667, 0.4411], ["Si", 0.8333, 0.5, 0.4411], ["Si", 0.0, 0.8333, 0.4411], ["Si", 0.0, 0.3333, 0.4411], ["C", 1.0, 0.5, 0.4273], ["C", 0.1667, 0.8333, 0.4273], ["C", 0.0, 0.0, 0.4273], ["C", 0.1667, 0.3333, 0.4273], ["C", 0.3333, 0.6667, 0.4273], ["C", 0.3333, 0.1667, 0.4273], ["C", 0.5, 0.5, 0.4273], ["C", 0.6667, 0.8333, 0.4273], ["C", 0.5, 1.0, 0.4273], ["C", 0.6667, 0.3333, 0.4273], ["C", 0.8333, 0.6667, 0.4273], ["C", 0.8333, 0.1667, 0.4273], ["Si", 1.0, 0.5, 0.3852], ["Si", 0.1667, 0.8333, 0.3852], ["Si", 0.0, 0.0, 0.3852], ["Si", 0.1667, 0.3333, 0.3852], ["Si", 0.3333, 0.6667, 0.3852], ["Si", 0.3333, 0.1667, 0.3852], ["Si", 0.5, 0.5, 0.3852], ["Si", 0.6667, 0.8333, 0.3852], ["Si", 0.5, 1.0, 0.3852], ["Si", 0.6667, 0.3333, 0.3852], ["Si", 0.8333, 0.6667, 0.3852], ["Si", 0.8333, 0.1667, 0.3852], ["C", 0.1667, 0.6667, 0.3712], ["C", 0.3333, 0.0, 0.3712], ["C", 0.1667, 0.1667, 0.3712], ["C", 0.3333, 0.5, 0.3712], ["C", 0.5, 0.8333, 0.3712], ["C", 0.5, 0.3333, 0.3712], ["C", 0.6667, 0.6667, 0.3712], ["C", 0.8333, 0.0, 0.3712], ["C", 0.6667, 0.1667, 0.3712], ["C", 0.8333, 0.5, 0.3712], ["C", 0.0, 0.8333, 0.3712], ["C", 0.0, 0.3333, 0.3712], ["H", 0.1667, 0.6667, 0.3474], ["H", 0.3333, 0.0, 0.3474], ["H", 0.1667, 0.1667, 0.3474], ["H", 0.3333, 0.5, 0.3474], ["H", 0.5, 0.8333, 0.3474], ["H", 0.5, 0.3333, 0.3474], ["H", 0.6667, 0.6667, 0.3474], ["H", 0.8333, 0.0, 0.3474], ["H", 0.6667, 0.1667, 0.3474], ["H", 0.8333, 0.5, 0.3474], ["H", 0.0, 0.8333, 0.3474], ["H", 0.0, 0.3333, 0.3474], ["Si", 0.0036, 0.5042, 0.0005], ["Si", 0.1667, 0.8367, 0.0018], ["Si", 0.9947, 0.9971, 0.9981], ["Si", 0.1704, 0.3318, 0.9986], ["Si", 0.336, 0.6699, 0.0019], ["Si", 0.3316, 0.1674, 0.9997], ["Si", 0.502, 0.5025, 0.0011], ["Si", 0.6677, 0.8366, 0.9995], ["Si", 0.4957, 0.0041, 0.9973], ["Si", 0.6681, 0.3357, 0.0004], ["Si", 0.8343, 0.6663, 0.0027], ["Si", 0.8363, 0.1692, 0.9978], ["C", 0.1687, 0.6695, 0.015], ["C", 0.3331, 0.0032, 0.0143], ["C", 0.1638, 0.1637, 0.0132], ["C", 0.3347, 0.5015, 0.0136], ["C", 0.5013, 0.8384, 0.0129], ["C", 0.4997, 0.334, 0.0138], ["C", 0.6673, 0.6688, 0.0146], ["C", 0.8335, 0.0028, 0.0135], ["C", 0.6673, 0.1677, 0.012], ["C", 0.8353, 0.4997, 0.0146], ["C", 0.9992, 0.8346, 0.0142], ["C", 0.0035, 0.3359, 0.0124], ["Si", 0.1669, 0.667, 0.0565], ["Si", 0.3335, 0.0008, 0.0559], ["Si", 0.1653, 0.1653, 0.0553], ["Si", 0.3334, 0.4999, 0.0559], ["Si", 0.5006, 0.8351, 0.0554], ["Si", 0.4997, 0.333, 0.0559], ["Si", 0.6666, 0.6672, 0.0562], ["Si", 0.8336, 0.0008, 0.0553], ["Si", 0.6666, 0.1663, 0.0549], ["Si", 0.8337, 0.4993, 0.0563], ["Si", 0.9999, 0.8342, 0.0561], ["Si", 0.0006, 0.3334, 0.0551], ["C", 0.1667, 0.5, 0.0698], ["C", 0.3333, 0.8333, 0.0698], ["C", 0.1667, 1.0, 0.0698], ["C", 0.3333, 0.3333, 0.0698], ["C", 0.5, 0.6667, 0.0698], ["C", 0.5, 0.1667, 0.0698], ["C", 0.6667, 0.5, 0.0698], ["C", 0.8333, 0.8333, 0.0698], ["C", 0.6667, 1.0, 0.0698], ["C", 0.8333, 0.3333, 0.0698], ["C", 0.0, 0.6667, 0.0698], ["C", 0.0, 0.1667, 0.0698], ["Si", 0.1667, 0.5, 0.1119], ["Si", 0.3333, 0.8333, 0.1119], ["Si", 0.1667, 1.0, 0.1119], ["Si", 0.3333, 0.3333, 0.1119], ["Si", 0.5, 0.6667, 0.1119], ["Si", 0.5, 0.1667, 0.1119], ["Si", 0.6667, 0.5, 0.1119], ["Si", 0.8333, 0.8333, 0.1119], ["Si", 0.6667, 1.0, 0.1119], ["Si", 0.8333, 0.3333, 0.1119], ["Si", 0.0, 0.6667, 0.1119], ["Si", 0.0, 0.1667, 0.1119], ["C", 0.1667, 0.6667, 0.1259], ["C", 0.3333, 0.0, 0.1259], ["C", 0.1667, 0.1667, 0.1259], ["C", 0.3333, 0.5, 0.1259], ["C", 0.5, 0.8333, 0.1259], ["C", 0.5, 0.3333, 0.1259], ["C", 0.6667, 0.6667, 0.1259], ["C", 0.8333, 0.0, 0.1259], ["C", 0.6667, 0.1667, 0.1259], ["C", 0.8333, 0.5, 0.1259], ["C", 0.0, 0.8333, 0.1259], ["C", 0.0, 0.3333, 0.1259], ["Si", 0.1667, 0.6667, 0.1679], ["Si", 0.3333, 0.0, 0.1679], ["Si", 0.1667, 0.1667, 0.1679], ["Si", 0.3333, 0.5, 0.1679], ["Si", 0.5, 0.8333, 0.1679], ["Si", 0.5, 0.3333, 0.1679], ["Si", 0.6667, 0.6667, 0.1679], ["Si", 0.8333, 0.0, 0.1679], ["Si", 0.6667, 0.1667, 0.1679], ["Si", 0.8333, 0.5, 0.1679], ["Si", 0.0, 0.8333, 0.1679], ["Si", 0.0, 0.3333, 0.1679], ["C", 1.0, 0.5, 0.1817], ["C", 0.1667, 0.8333, 0.1817], ["C", 0.0, 0.0, 0.1817], ["C", 0.1667, 0.3333, 0.1817], ["C", 0.3333, 0.6667, 0.1817], ["C", 0.3333, 0.1667, 0.1817], ["C", 0.5, 0.5, 0.1817], ["C", 0.6667, 0.8333, 0.1817], ["C", 0.5, 1.0, 0.1817], ["C", 0.6667, 0.3333, 0.1817], ["C", 0.8333, 0.6667, 0.1817], ["C", 0.8333, 0.1667, 0.1817], ["Si", 1.0, 0.5, 0.2238], ["Si", 0.1667, 0.8333, 0.2238], ["Si", 0.0, 0.0, 0.2238], ["Si", 0.1667, 0.3333, 0.2238], ["Si", 0.3333, 0.6667, 0.2238], ["Si", 0.3333, 0.1667, 0.2238], ["Si", 0.5, 0.5, 0.2238], ["Si", 0.6667, 0.8333, 0.2238], ["Si", 0.5, 1.0, 0.2238], ["Si", 0.6667, 0.3333, 0.2238], ["Si", 0.8333, 0.6667, 0.2238], ["Si", 0.8333, 0.1667, 0.2238], ["C", 0.1667, 0.6667, 0.2378], ["C", 0.3333, 0.0, 0.2378], ["C", 0.1667, 0.1667, 0.2378], ["C", 0.3333, 0.5, 0.2378], ["C", 0.5, 0.8333, 0.2378], ["C", 0.5, 0.3333, 0.2378], ["C", 0.6667, 0.6667, 0.2378], ["C", 0.8333, 0.0, 0.2378], ["C", 0.6667, 0.1667, 0.2378], ["C", 0.8333, 0.5, 0.2378], ["C", 0.0, 0.8333, 0.2378], ["C", 0.0, 0.3333, 0.2378], ["H", 0.1667, 0.6667, 0.2616], ["H", 0.3333, 0.0, 0.2616], ["H", 0.1667, 0.1667, 0.2616], ["H", 0.3333, 0.5, 0.2616], ["H", 0.5, 0.8333, 0.2616], ["H", 0.5, 0.3333, 0.2616], ["H", 0.6667, 0.6667, 0.2616], ["H", 0.8333, 0.0, 0.2616], ["H", 0.6667, 0.1667, 0.2616], ["H", 0.8333, 0.5, 0.2616], ["H", 0.0, 0.8333, 0.2616], ["H", 0.0, 0.3333, 0.2616], ["O", 0.0998, 0.3702, 0.754], ["O", 0.6845, 0.0438, 0.8643], ["O", 0.1377, 0.8799, 0.7507], ["Nb", 0.49, 0.8367, 0.7837], ["Al", 0.3597, 0.0438, 0.9369], ["Nb", 0.1866, 0.6839, 0.9435], ["O", 0.9492, 0.6904, 0.7017], ["O", 0.7508, 0.5444, 0.7445], ["Al", 0.5048, 0.8004, 0.6669], ["O", 0.0147, 0.5122, 0.6458], ["O", 0.7512, 0.7115, 0.9194], ["O", 0.4625, 0.0893, 0.8516], ["Al", 0.2777, 0.6919, 0.7188], ["Al", 0.6807, 0.6586, 0.7625], ["O", 0.583, 0.5789, 0.8602], ["O", 0.3285, 0.6734, 0.9645], ["O", 0.5605, 0.3864, 0.6996], ["Nb", 0.0571, 0.4833, 0.777], ["O", 0.2682, 0.0605, 0.8069], ["O", 0.3304, 0.1681, 0.9627], ["O", 0.8266, 0.0053, 0.9108], ["O", 0.2757, 0.8629, 0.9156], ["O", 0.4948, 0.4787, 0.6474], ["O", 0.6721, 0.834, 0.9638], ["Al", 0.7627, 0.1779, 0.7634], ["O", 0.1627, 0.676, 0.6861], ["O", 0.8026, 0.2566, 0.9027], ["Al", 0.3412, 0.1147, 0.8796], ["Al", 0.8661, 0.957, 0.7689], ["Al", 0.0034, 0.6641, 0.6648], ["O", 0.6507, 0.3211, 0.645], ["O", 0.047, 0.0209, 0.6444], ["O", 0.0024, 0.1123, 0.6925], ["O", 0.6155, 0.0343, 0.7795], ["O", 0.1919, 0.3264, 0.9634], ["O", 0.847, 0.1755, 0.962], ["Al", 0.8155, 0.8813, 0.9397], ["Nb", 0.4545, 0.5128, 0.7033], ["Al", 0.3006, 0.877, 0.672], ["O", 0.3497, 0.8639, 0.8015], ["O", 0.7407, 0.8657, 0.8338], ["O", 0.9758, 0.9796, 0.9617], ["Nb", 0.175, 0.1617, 0.8264], ["O", 0.5611, 0.6958, 0.6912], ["Al", 0.8931, 0.1887, 0.9251], ["O", 0.3527, 0.4052, 0.91], ["O", 0.8369, 0.6099, 0.8414], ["O", 0.8646, 0.3277, 0.7877], ["O", 0.8287, 0.6543, 0.966], ["O", 0.0743, 0.2649, 0.9124], ["O", 0.4615, 0.6931, 0.8179], ["O", 0.2423, 0.9903, 0.6913], ["O", 0.3878, 0.7349, 0.7514], ["Nb", 0.5939, 0.3348, 0.741], ["O", 0.2861, 0.5375, 0.7029], ["O", 0.2401, 0.3106, 0.804], ["O", 0.1628, 0.5369, 0.8108], ["Al", 0.1767, 0.7993, 0.8822], ["O", 0.2839, 0.4947, 0.8638], ["O", 0.0181, 0.3515, 0.6958], ["O", 0.2674, 0.7633, 0.8536], ["O", 0.8591, 0.6614, 0.6454], ["O", 0.1069, 0.622, 0.7426], ["Nb", 0.8356, 0.9888, 0.8654], ["O", 0.3009, 0.2997, 0.6905], ["Al", 0.1588, 0.5088, 0.671], ["Nb", 0.8186, 0.6513, 0.882], ["Nb", 0.6729, 0.5168, 0.9427], ["Al", 0.0324, 0.2306, 0.726], ["O", 0.8281, 0.1623, 0.6446], ["O", 0.0055, 0.1373, 0.8483], ["O", 0.3453, 0.1806, 0.6454], ["O", 0.3337, 0.2571, 0.8581], ["Nb", 0.1776, 0.1109, 0.6776], ["Nb", 0.9607, 0.6911, 0.7413], ["O", 0.246, 0.104, 0.913], ["O", 0.6739, 0.8203, 0.7752], ["O", 0.6542, 0.8481, 0.6446], ["O", 0.1375, 0.146, 0.7385], ["Al", 0.3173, 0.9448, 0.8324], ["O", 0.1398, 0.3399, 0.6465], ["O", 0.1969, 0.9528, 0.8612], ["O", 0.7285, 0.3329, 0.8422], ["O", 0.1757, 0.5792, 0.9091], ["O", 0.4959, 0.1512, 0.9046], ["O", 0.4019, 0.1833, 0.7485], ["O", 0.4727, 0.0118, 0.9619], ["O", 0.6873, 0.4643, 0.9021], ["Al", 0.2947, 0.6272, 0.8383], ["O", 0.4154, 0.8423, 0.6963], ["O", 0.6716, 0.5945, 0.7998], ["O", 0.5161, 0.5043, 0.9638], ["O", 0.3357, 0.6546, 0.6465], ["O", 0.1558, 0.8207, 0.6445], ["Al", 0.204, 0.4371, 0.9006], ["O", 0.6737, 0.3633, 0.9637], ["Nb", 0.2089, 0.0645, 0.7642], ["Al", 0.6196, 0.6809, 0.8272], ["Al", 0.9705, 0.2232, 0.6676], ["O", 0.0223, 0.5321, 0.9638], ["O", 0.6158, 0.3449, 0.7841], ["Al", 0.5127, 0.3334, 0.6615], ["O", 0.9968, 0.6799, 0.8938], ["O", 0.8698, 0.1066, 0.749], ["O", 0.9392, 0.5902, 0.7854], ["O", 0.0283, 0.0299, 0.791], ["O", 0.457, 0.9507, 0.6462], ["O", 0.1696, 0.8359, 0.9652], ["O", 0.8663, 0.8063, 0.7515], ["Al", 0.4153, 0.4393, 0.8724], ["Al", 0.2347, 0.2402, 0.9345], ["O", 0.5118, 0.5326, 0.7429], ["Nb", 0.6522, 0.1936, 0.8754], ["Nb", 0.7687, 0.4662, 0.8103], ["O", 0.7021, 0.2494, 0.7345], ["O", 0.8935, 0.8532, 0.8751]]}, "definitions": "The barrier for holes is the channel's valence edge less the insulator's, and that for electrons is the insulator's conduction edge less the channel's. By our own rule, the glass's valence edge passes over one filled level for every 20 anions, which in oxides usually puts it 0.2 to 0.7 eV under the highest, and with nitrogen can put it further. Its conduction edge passes over up to as many empty levels that are spread over fewer than ten atoms.", "run_times": ["r²SCAN and HSE06 on the channel's crystal (8 atoms): 8 s on 16 vCPUs (Intel Xeon).", "melt, quench and vibrations of the glass with PET-MAD, 6 runs (110 atoms): 2,192 to 2,591 s each on 4 vCPUs (AMD EPYC).", "r²SCAN relaxation of the glass in the DFT code, 6 runs (110 atoms): 240 to 604 s each on 16 vCPUs (AMD EPYC, Intel Xeon).", "levels of the glass in the DFT code, once with HSE06 and twice with dielectric-dependent PBE0, 6 runs (110 atoms): 267 to 481 s each on 16 vCPUs (AMD EPYC, Intel Xeon).", "melt and quench of the insulator on the channel with PET-MAD, 10 runs (284 atoms): 1,084 to 2,249 s each on 16 vCPUs (AMD EPYC).", "r²SCAN relaxation of the stack in the DFT code, 10 runs (380 atoms): 243 to 581 s each on 16 vCPUs (Intel Xeon)."]}